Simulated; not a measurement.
{"formula": "K2ThF6", "space_group": "P-62m", "property": "Pockels effect", "method": {"name": "r²SCAN perturbation theory for χ⁽²⁾, the Raman tensors, the Born charges and the vibrations at Γ, in a clamped cell at 0 K and at low optical frequency", "program": "The DFT code, with our own scripts for combining those by Veithen, Gonze and Ghosez's formula", "known_error": "In our tests on ten bulk crystals with gaps over 1.5 eV in r²SCAN, a main entry was typically 16% from the measured one and 0.6 to 1.3 times it, but three or four times off against films of AlN and GaN, and other entries were rougher."}, "notes": ["r is in Voigt's notation, with x along a and z along c. Symmetry gives the entries that aren't listed, and all change sign in the inverted crystal.", "Each largest value is over all polarisations of the light and directions of the field. The field's sense, which isn't given, is the one that makes r positive, and its parts' signs follow that.", "A field E changes the refractive index n by −n³rE/2.", "The tests that give the known error had no compound of Th.", "The values leave out spin–orbit coupling.", "The remaining notes are on the crystal's structure and ground state.", "The gap of a halide in r²SCAN is typically 25 to 35% too narrow, by our tests."], "caution": "The crystal's structure or ground state is in some doubt; see the notes after the results.", "structure": {"cell": {"a": 6.56, "c": 3.819}, "sites": [["K", "2c", "1/3", "2/3", 0], ["Th", "1b", 0, 0, 0.5], ["F", "3f", 0.2298, 0, 0], ["F", "3g", 0.6506, 0, 0.5]], "relaxed_in": "r²SCAN", "starting_structure": "a calculated one from the Materials Project"}, "values": {"largest_r_pm_per_V": 1.0, "largest_n3r_pm_per_V": 3.3, "largest_n3r_over_the_permittivity_along_the_field_pm_per_V": 0.56, "of_the_largest_r": {"light_polarised": "along a", "field": "along a", "electrons_part_pm_per_V": 0.34, "ions_part_pm_per_V": 0.66, "clamped_permittivity_along_the_field": 5.85, "vibrations_that_give_most": [{"frequency_cm-1": 146, "part_pm_per_V": 0.68, "kinetic_energy": "56% on F and 44% on K"}, {"frequency_cm-1": 276, "part_pm_per_V": -0.31, "kinetic_energy": "82% on F and 16% on Th"}, {"frequency_cm-1": 335, "part_pm_per_V": 0.21, "kinetic_energy": "90% on F"}]}, "r_pm_per_V": {"r11": 1.0}, "electrons_parts_pm_per_V": {"r11": 0.34}, "ions_parts_pm_per_V": {"r11": 0.66}, "refractive_indices_for_light_polarised": {"across c": 1.491, "along c": 1.527}}, "measured": ["Measured on K2ThF6 (phase not stated): refractive index 1.463 (at 589 nm, least principal value).", "Measured on K2ThF6 (phase not stated): refractive index 1.488 (at 589 nm, middle principal value)."], "ground_state": {"method": "r²SCAN", "program": "dft", "energy_above_hull_meV_per_atom": 0, "magnetic_order": "none"}, "notes_on_the_results": {"notes": ["The electrons' response keeps r²SCAN's own gap, which is about 7.3 eV on its k-mesh, though a mesh can miss the band edges. The cell is clamped, as above its acoustic resonances, so the part that a piezoelectric strain adds is left out.", "The product n³r is largest for about the same light and field as r.", "The ratio of n³r to the clamped permittivity along the field is largest for about the same light and field as r.", "The remaining notes are on the crystal's structure and ground state.", "Learned potentials relaxed some other structures of this formula and put them higher, and DFT didn't calculate them, so one may still be lower."]}, "run_times": {"this_property": ["r²SCAN DFPT Raman tensors and χ⁽²⁾ with their ground state (9 atoms, 36 k-points, 45-point k-mesh for the density and further k-points of its own for the field's response): 15 s on 16 vCPUs (AMD EPYC).", "r²SCAN DFPT Γ-point phonons, permittivity and Born charges with their ground state (9 atoms, 96 k-points, further k-points of its own for the field's response): 13 s on 16 vCPUs (AMD EPYC).", "Together these used 7.5 vCPU-minutes."]}}